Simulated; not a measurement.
{"formula": "CaGa2O4", "space_group": "Ama2", "property": "spontaneous polarisation and its reversal", "method": {"name": "r²SCAN, by the Berry phase along a path from a relaxed non-polar structure, at 0 K", "program": "The DFT code, with our own scripts for that structure, the path, the branch and the barrier", "known_error": "In our tests on 22 ferroelectric phases, the polarisation at 0 K was typically 28% from the one measured at finite temperature and usually too high, by half or more in all five with barriers under 5 meV per atom. At worst it was 6.6 times the measured one in SrBi₂Ta₂O₉ and 3.5 times in Sn₂P₂S₆, or 1.9 and 2.3 times other published values, which we took up only after seeing those misses. No measurement tests the barrier or the field."}, "notes": ["The polarisation is the change from the reference, a non-polar structure halfway to the reversed crystal, on the one branch that the Berry phase follows over 7 points of a path from there to the crystal, which are interpolated and not relaxed. It is the charge that this route carries, and one that moves other atoms, or turns whole molecules, can give another size or the opposite sign.", "The reference was relaxed with its symmetry held, and is given with its own axes, origin and order of sites.", "The shifts of the crystal's sites run from the reference to the crystal, and are measured from the mean of the O atoms.", "The reference is the top of the path. Another route could be easier.", "The ideal field comes from the path's steepest slope of the energy against the polarisation, with the whole crystal turning over at once. Real crystals switch at far lower fields, by moving the walls between domains, if they don't break down first.", "Of three far references that were found, DFT was given only the two that a learned potential, PET-OMat, chose after relaxing each itself. No value here is the potential's.", "References were sought only in the crystal's primitive cell. An antipolar order that needs a larger cell wasn't tried, and could lie far lower, even below the crystal.", "Beside a near reference, a far one is taken for the top of the polar well only where a firm path with a low barrier leads to it.", "The remaining notes are on the crystal's structure and ground state.", "The gap in r²SCAN is typically 20 to 30% too narrow, by our tests."], "caution": "Some of these results are doubtful; see the notes after them.", "structure": {"cell": {"a": 8.401, "b": 8.631, "c": 5.279}, "sites": [["Ca", "4b", 0.25, 0.0184, 0], ["Ga", "8c", 0.0525, 0.1807, 0.4501], ["O", "4a", 0, 0, 0.2836], ["O", "4b", 0.25, 0.2362, 0.323], ["O", "8c", 0.0662, 0.1675, 0.7941]], "relaxed_in": "r²SCAN", "starting_structure": "a calculated one from the Open Quantum Materials Database"}, "values": {"spontaneous_polarisation_μC_per_cm2": 111, "switching_barrier_upper_bound_meV_per_atom": 271, "polar_well_depth_upper_bound_meV_per_atom": 271, "ideal_switching_field_upper_bound_MV_per_cm": 54.2, "its_components_along_the_axes_μC_per_cm2": {"c": 111}, "quanta_between_branches_μC_per_cm2": {"c": 44.2}, "shifts_along_the_polarisation_Å": {"Ca": 1.06, "Ga": 0.8, "O1": -0.08, "O2": 0.13, "O3": -0.02}, "reference_band_gap_eV": 2.43, "reference_energy_above_the_crystal_meV_per_atom": 271, "reference_structure": {"space_group": "Cmcm", "cell": {"a": 4.317, "b": 9.751, "c": 8.613}, "sites": [["Ca", "4c", 0, 0.4914, 0.25], ["Ga", "8f", 0, 0.1776, 0.0574], ["O", "4a", 0, 0, 0], ["O", "4c", 0, 0.2522, 0.25], ["O", "8f", 0, 0.3337, 0.5603]]}}, "ground_state": {"method": "r²SCAN", "program": "dft", "energy_above_hull_meV_per_atom": 53, "magnetic_order": "none"}, "notes_on_the_results": {"notes": ["The path has a gap at every point that was calculated.", "Another reference, in space group P2/m, lies 352 meV per atom above the crystal. Its unrelaxed path's barrier is 352 meV per atom. By that route the polarisation would be 65.8 μC/cm² along −c, since other atoms end in other places, and so more or less charge is carried across the crystal.", "The search went on to far references, which take a large shear, or a shift of over 1.2 Å for some atom or 0.56 Å as a root mean square. Their paths' values are printed only for comparison, since a real crystal may well not switch by so long a route.", "A far one, in space group Cccm, lies 68.8 meV per atom above the crystal. Its unrelaxed path's barrier is 354 meV per atom, and it carries 65.8 μC/cm².", "A far one, in space group Cccm, lies 612 meV per atom above the crystal. Its unrelaxed path's barrier is 612 meV per atom, and it carries 22.6 μC/cm².", "The remaining notes are on the crystal's structure and ground state.", "The crystal lies 53 meV per atom above another structure of this formula, a measured one (COD 2002270) in space group Pna2_1."]}, "run_times": {"this_property": ["r²SCAN relaxation, 7 runs (14 atoms): from 10 s (48 k-points, 2 steps) to 24 s (48 k-points, 9 steps) on 4 vCPUs (AMD EPYC), summing to 2.1 min.", "r²SCAN relaxation, 2 runs (14 atoms, 2 steps): 7 s (60 k-points) and 9 s (180 k-points) on 16 vCPUs (AMD EPYC).", "r²SCAN single point, 3 runs (14 atoms): from 19 s (240 k-points) to 26 s (210 k-points) on 4 vCPUs (AMD EPYC), summing to 67 s.", "r²SCAN single point with band energies, 7 runs (14 atoms): from 8 s (48 k-points, bands at 4 k-points) to 22 s (48 k-points, bands at 70 k-points) on 4 vCPUs (AMD EPYC), summing to 1.7 min.", "r²SCAN single point with band energies (14 atoms, 60 k-points, bands at 125 k-points): 9 s on 16 vCPUs (AMD EPYC).", "r²SCAN single point with Berry-phase polarisation, 28 runs (14 atoms): from 10 s (75 k-points) to 38 s (320 k-points) on 4 vCPUs (AMD EPYC), summing to 11 min.", "r²SCAN single point with Berry-phase polarisation, 6 runs (14 atoms, 256 k-points): 11 to 24 s each on 16 vCPUs, summing to 94 s.", "The learned potential PET-OMat, screening of polarisation-switching paths (14 atoms, 3 paths): 14 s on 4 vCPUs (AMD EPYC).", "Together these used 96 vCPU-minutes."]}}